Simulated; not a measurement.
{"formula": "Ag5ScF8", "space_group": "C2", "property": "refractive index and optical absorption", "method": {"name": "r²SCAN by independent particles, moved to HSE06's gap, without excitons, local fields, phonons or spin–orbit coupling", "program": "dft", "known_error": "In our tests on 54 crystals with direct gaps over 1.2 eV, it missed the refractive index measured below the gap by 3% on average, while Abbe numbers were about a quarter too high, and absorption near the edge was often only half the measured."}, "notes": ["The onsets share the error of HSE06's gap. In our tests on 80 compounds of Cu or Ag, HSE06 missed the measured gap by 0.35 eV on average, and was usually too narrow.", "The remaining notes are on the crystal's structure and ground state.", "r²SCAN puts Cu's and Ag's filled d levels too high, so such a compound's gap is typically 1 to 2 eV too narrow, and can close."], "caution": "Some of these results are doubtful; see the notes after them.", "values": {"refractive_index_at_long_wavelengths": 1.73, "electronic_permittivity": 2.98, "refractive_index_at_589_nm": 1.76, "refractive_index_at_589_nm_by_polarisation": {"along b": 1.73, "perpendicular to the ab plane": 1.74, "along a": 1.8}, "birefringence_at_long_wavelengths": 0.064, "birefringence_at_589_nm": 0.071, "abbe_number": 27, "onset_of_direct_absorption_at_1_per_μm_eV": 3.25, "onset_above_band_gap_eV": 0.45, "onset_of_direct_absorption_at_10_per_μm_eV": 5.4, "direct_absorption_at_589_nm_per_μm": 0, "efficiency_of_an_ideal_solar_cell_0.5_μm_thick_by_direct_absorption_percent": 2.8}, "structure": {"cell": {"a": 9.285, "b": 7.385, "c": 7.308, "beta": 125.32}, "sites": [["Ag", "2a", 0, 0, 0], ["Ag", "4c", 0.1649, 0.2396, 0.5366], ["Ag", "4c", 0.1527, 0.4824, 0.9844], ["Sc", "2b", 0, 0.7411, 0.5], ["F", "4c", 0.0013, 0.7457, 0.2223], ["F", "4c", 0.0999, 0.1983, 0.8356], ["F", "4c", 0.1863, 0.5468, 0.6514], ["F", "4c", 0.1976, 0.9225, 0.6272]], "relaxed_in": "r²SCAN", "starting_structure": "a calculated one from the Alexandria database"}, "ground_state": {"method": "r²SCAN", "program": "dft", "energy_above_hull_meV_per_atom": 29, "magnetic_order": "none"}, "notes_on_the_results": {"notes": ["Every transition is moved up by 1.45 eV, which makes the least direct gap 2.85 eV, as in HSE06. The band gap in HSE06 is 2.80 eV, and without phonons nothing is absorbed between the two.", "The transition across r²SCAN's least direct gap, at Γ, is weak: its Kane energy 2|p|²/m is 0.02 eV, as a mean over polarisations. No transition at that point up to 3.0 eV higher has a mean Kane energy of 1 eV.", "Direct absorption that is under 1 per μm, but can still matter in a thick piece, begins at the least direct gap of 2.85 eV.", "Some polarisation reaches 1 per μm at 3.15 eV, and at 3.32 eV all of them do, a spread of 0.17 eV. The first polarisation lies at 25° from a and the last along b, 90° apart.", "Up to 10 eV, the mean ε₂, smoothed, has a peak of 1.7 at 7.3 eV.", "Sunlight (AM1.5G) offers 3.1 mA/cm² above the band gap of 2.80 eV, of which a film 500 nm thick on a mirror, with no reflection at its front, absorbs 1.2. With only the radiative loss of a perfect absorber with that gap, a film's efficiency would be 2.8%. That is as uncertain as the absorption near the edge.", "The shift exceeds the gap that it corrects, so the strength of the absorption near the edge is uncertain.", "Spin–orbit coupling, which is left out, narrows the band gap by 0.08 eV, and may move the onsets by as much.", "The remaining notes are on the crystal's structure and ground state.", "Another structure of this formula, one built by analogy with a form of TlAg₅F₈, in space group I-4, lies 13 meV per atom below the crystal."]}, "run_times": {"this_property": ["HSE06 single point with band energies (14 atoms, 72 k-points, bands at 3 k-points): 67 s on 16 vCPUs (AMD EPYC).", "r²SCAN single point with independent-particle optics, 2 runs (14 atoms, 80 k-points): 30 s (1 k-point for the optics, 24 empty bands) and 5.6 min (49 empty bands) on 4 vCPUs (AMD EPYC).", "Together these used 42 vCPU-minutes."]}}